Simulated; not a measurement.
{"formula": "Rb2Tl4O7", "space_group": "P-31m", "property": "orbital make-up of the electronic states", "method": {"name": "r²SCAN, with Löwdin's projections of the states", "program": "our DFT code", "known_error": "In our tests on 61 crystals, our DFT code and VASP agreed within 0.05 eV on a centre and 1 point on a share nine times in ten, but another choice of orbitals often changes a share by 10 to 60% of itself, and typically moves a centre by 0.1 eV, or by 0.3 for an early metal's d and 0.7 for a metal's p."}, "notes": ["Our DFT code projects the states on free atoms' orbitals, made orthogonal by Löwdin's method, and our own script averages over energy, so counts and shares are approximate.", "A shell's centre is the mean energy of the middle 80% of its filled states, over all its element's atoms, and its marks are the means around their 10% and 90% points. Its count includes its share of the bonds, so a formally empty shell has one too.", "What a shell has below the lowest energy that is counted, as in the 2s bands of N, O and F, is left out, so its count can be short.", "Energies are from the valence-band top, and states are counted down to −12 eV, or −17 for Rb 4p and Tl 6s. A shell may have gaps between its marks, so its centre is a mean and needn't be a level. Weight in a distant band can pull a mark far out, and the centre too.", "The shares of the highest filled and the lowest empty state are means over any states that are degenerate with them. Those within 0.3 eV can differ, since a flatter band nearby can outweigh that state.", "The rest of the states lies in shells that aren't named, such as most elements' outer s, or in no orbital, as between the atoms. Most metals' empty p shells aren't projected on, so their neighbours' counts and shares take in part of that weight.", "These states are calculated without spin–orbit coupling, which would split Rb 4p and Tl 6p."], "caution": "The crystal's structure or ground state is in some doubt; see the notes after the results.", "structure": {"cell": {"a": 5.871, "c": 7.504}, "sites": [["Rb", "2c", "1/3", "2/3", 0], ["Tl", "2d", "1/3", "2/3", 0.5], ["Tl", "2e", 0, 0, 0.2813], ["O", "1a", 0, 0, 0], ["O", "6k", 0.3638, 0, 0.3267]], "relaxed_in": "r²SCAN", "starting_structure": "a calculated one, made by putting other elements into a structure from the Materials Project or the Crystallography Open Database and relaxing it with the learned potential PET-OMat"}, "values": {"filled_shells": {"Rb 4p": {"electrons_per_atom": 5.9, "centre_eV": -9.81, "lower_mark_eV": -10.4, "upper_mark_eV": -9.3}, "Tl 6s": {"electrons_per_atom": 0.8, "centre_eV": -4.94, "lower_mark_eV": -6.5, "upper_mark_eV": -3.6}, "Tl 6p": {"electrons_per_atom": 0.8, "centre_eV": -2.54, "lower_mark_eV": -6.9, "upper_mark_eV": -1.0}, "O 2p": {"electrons_per_atom": 5.0, "centre_eV": -1.63, "lower_mark_eV": -5.2, "upper_mark_eV": -0.3}}, "shares_within_0.3_eV_of_the_valence_band_top_percent": {"O 2p": 92, "Tl 6p": 1, "the rest": 7}, "shares_within_0.3_eV_of_the_conduction_band_bottom_percent": {"O 2p": 41, "Tl 6s": 26, "Tl 6p": 1, "the rest": 32}, "shares_of_the_highest_filled_state_percent": {"O 2p": 92, "the rest": 8}, "shares_of_the_lowest_empty_state_percent": {"O 2p": 34, "Tl 6s": 28, "the rest": 38}}, "ground_state": {"method": "r²SCAN", "program": "our DFT code", "energy_above_hull_meV_per_atom": 20, "magnetic_order": "none"}, "notes_on_the_results": {"notes": ["The highest energy at which Rb 4p holds most of the states is −10.26 eV, with no empty range between that and the next filled states.", "The remaining notes are on the crystal's structure and ground state.", "In r²SCAN, a gap as narrow as this crystal's is often half the real one, or less."]}, "run_times": {"this_property": ["Our DFT code, r²SCAN single point with density of states (13 atoms, 144 k-points, 968-point k-mesh for the density of states): 14 s on 16 vCPUs (Intel Xeon)."]}}